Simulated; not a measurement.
{"formula": "Ba2Pa(SH)S4", "space_group": "Cmc2_1", "property": "orbital make-up of the electronic states", "method": {"name": "r²SCAN+rVV10, with Löwdin's projections of the states", "program": "our DFT code", "known_error": "In our tests on 61 crystals, our DFT code and VASP agreed within 0.05 eV on a centre and 1 point on a share nine times in ten, but another choice of orbitals often changes a share by 10 to 60% of itself, and typically moves a centre by 0.1 eV, or by 0.3 for an early metal's d and 0.7 for a metal's p."}, "notes": ["Our DFT code projects the states on free atoms' orbitals, made orthogonal by Löwdin's method, and our own script averages over energy, so counts and shares are approximate.", "A shell's centre is the mean energy of the middle 80% of its filled states, over all its element's atoms, and its marks are the means around their 10% and 90% points. Its count includes its share of the bonds, so a formally empty shell has one too.", "Energies are from the valence-band top, and states are counted down to −12 eV, or −17 for Ba 5p, Pa 6d and S 3p. A shell may have gaps between its marks, so its centre is a mean and needn't be a level. Weight in a distant band can pull a mark far out, and the centre too.", "In reality the 5f states of Pa are much changed by spin–orbit coupling and by correlation, which are left out, so their figures are only a rough guide.", "The shares of the highest filled and the lowest empty state are means over any states that are degenerate with them. Those within 0.3 eV can differ, since a flatter band nearby can outweigh that state.", "The rest of the states lies in shells that aren't named, such as most elements' outer s, or in no orbital, as between the atoms. Most metals' empty p shells aren't projected on, so their neighbours' counts and shares take in part of that weight.", "The empty d shell of Ba is projected on for the shares, and not for the counts.", "The d shells of Ba and Pa are wide enough to take in part of the neighbours' states, so their weight in the filled states can be too high.", "These states are calculated without spin–orbit coupling, which would split Ba 5p.", "The remaining notes are on the crystal's structure and ground state.", "Few compounds of Pa have been made, so a missing competing phase is likelier than usual.", "The gap in r²SCAN+rVV10 is typically 20 to 30% too narrow, by our tests.", "With spin–orbit coupling a gap in r²SCAN+rVV10 is usually too narrow, so it needn't be nearer the real one than the gap without."], "caution": "The crystal's structure or ground state is in some doubt; see the notes after the results.", "values": {"filled_shells": {"Ba 5p": {"electrons_per_atom": 6.0, "centre_eV": -11.79, "lower_mark_eV": -12.7, "upper_mark_eV": -10.8}, "Pa 6d": {"electrons_per_atom": 2.8, "centre_eV": null, "lower_mark_eV": null, "upper_mark_eV": -1.2}, "Pa 5f": {"electrons_per_atom": 1.7, "centre_eV": -1.02, "lower_mark_eV": -2.9, "upper_mark_eV": -0.3}, "H 1s": {"electrons_per_atom": 0.6, "centre_eV": -5.45, "lower_mark_eV": -11.3, "upper_mark_eV": -3.7}, "S 3p": {"electrons_per_atom": 4.8, "centre_eV": -1.61, "lower_mark_eV": -3.3, "upper_mark_eV": -0.4}}, "shares_within_0.3_eV_of_the_valence_band_top_percent": {"S 3p": 83, "Pa 5f": 8, "Pa 6d": 4, "Ba 5d": 3, "the rest": 1}, "shares_within_0.3_eV_of_the_conduction_band_bottom_percent": {"Pa 5f": 91, "Pa 6d": 3, "Ba 5d": 3, "S 3p": 2, "the rest": 2}, "shares_of_the_highest_filled_state_percent": {"S 3p": 80, "Pa 5f": 12, "Pa 6d": 6, "the rest": 1}, "shares_of_the_lowest_empty_state_percent": {"Pa 5f": 95, "Ba 5d": 2, "S 3p": 1, "the rest": 2}}, "structure": {"cell": {"a": 4.21, "b": 17.196, "c": 12.63}, "sites": [["Ba", "4a", 0, 0.1176, 0], ["Ba", "4a", 0, 0.1231, 0.3495], ["Pa", "4a", 0, 0.1821, 0.6718], ["H", "4a", 0, 0.47, 0.3217], ["S", "4a", 0, 0.0388, 0.6678], ["S", "4a", 0, 0.3062, 0.033], ["S", "4a", 0, 0.3093, 0.3114], ["S", "4a", 0, 0.335, 0.6734], ["S", "4a", 0, 0.4976, 0.9195]], "relaxed_in": "r²SCAN+rVV10", "starting_structure": "a calculated one from the Alexandria database"}, "ground_state": {"method": "r²SCAN+rVV10", "program": "our DFT code", "energy_above_hull_meV_per_atom": 18, "magnetic_order": "none"}, "notes_on_the_results": {"notes": ["Part of Pa 6d lies far down, among the s bands, which pull its lower mark down to −11.7 eV, and can pull its centre too, which comes out at −3.90 eV, so neither is given as a value.", "The highest energy at which Ba 5p holds most of the states is −11.30 eV, with no empty range between that and the next filled states.", "The remaining notes are on the crystal's structure and ground state.", "The crystal's relaxation moved far from the starting structure."]}, "run_times": {"this_property": ["Our DFT code, r²SCAN+rVV10 single point with density of states, 2 runs (18 atoms, 108 k-points, 980-point k-mesh for the density of states): 3.1 to 3.2 min each on 16 vCPUs (Intel Xeon).", "Of these, the runs added for the analysis of the shells (methods run: r²SCAN+rVV10) used 50 vCPU-minutes.", "Of these, the runs added for the analysis of the band edges (methods run: r²SCAN+rVV10) used 51 vCPU-minutes.", "A calculation may also rest on runs that weren't added for it."]}}